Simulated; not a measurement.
{"material": "amorphous Sr₀.₇Dy₀.₃O₁.₁₅ on 4H-SiC", "family": "amorphous insulators on GaN and silicon carbide", "design": {"channel": "4H-SiC", "host": "Sr", "guest": "Dy", "share": 0.3, "nitrogen": 0}, "what": "one periodic stack of amorphous Sr₀.₇Dy₀.₃O₁.₁₅ and 4H-SiC(0001), with two interfaces", "formula": "Dy12Sr28C120H24O58Si120", "method": "Quenched from the melt with the learned potential PET-MAD, and partly relaxed in r²SCAN (our DFT code) with the channel's inner planes held. The barriers use this stack's line-up, HSE06 edges for the channel, and dielectric-dependent PBE0 edges for the vibrating glass. The channel is two mirrored halves, whose backs are capped with hydrogen and face each other across a gap.", "check_against_measurements": {"summary": "Barriers for holes were compared with 18 photoemission values from three groups, mostly of simple oxides on GaN. A change of insulator within one group's values was 0.63 eV off, against 1.03 eV for predicting no change, but among the metal oxides alone it was hardly better than predicting no change. Barriers for electrons failed the same check (1.6 eV off, no better than no change), and oxynitrides, the interface's own dipole and the other properties are unchecked.", "properties": {"barrier for holes": {"bar": "missed, with an error in a change of 0.63 eV, where 0.5 was allowed and predicting no change gives 1.03", "least_change_taken_as_resolved": "0.65 eV"}}, "failed": {"barrier for electrons": "an error in a change of 1.63 eV, against a bar of 0.50 and 1.60 for predicting no change"}}, "known_limit": "Against 12 measured cases on GaN and SiC, ten of this method's conduction edges were within about 0.8 eV, as often high as low. MgO's was about 3 eV too low, and that of an oxide of Al and Ti 1.5 eV too high. So a change in the barrier for electrons between insulators was no better than predicting none. Where our DFT code holds a lanthanide's 4f shell in the core, it uses pslibrary's PAW files with an added f projector. That projector was set by agreement with VASP, so a repeat in VASP isn't wholly independent.", "caveats": ["The learned potential treated Dy as Y. DFT has Dy with its 4f shell in the core, so the edges leave out any 4f levels.", "By our own rule, a cell is partly crystallised if its cations' strongest Bragg peak is over half a perfect crystal's. Glassy ones have 0.15 to 0.4 of it, and some lie between.", "The hybrid's gaps of these glasses can miss those of real films by about 2 eV either way. Silica's is 9.9 eV against a measured 8.9 (Afanas'ev and Stesmans, 2000), and MgO's barriers on GaN are 2.3 eV for holes and 0.1 for electrons, against a measured 1.2 and 2.8 (Supardan and colleagues, 2019)."], "quench_ps": 13.8, "partly_crystallised": false, "strongest_bragg_peak_of_the_cations": 0.316, "barriers_ev": {"electrons": 0.482, "holes": 0.836}, "r2scan_gap_at_one_k_point_ev": 1.482, "largest_force_left_ev_angstrom": 0.437, "structure_from_learned_potential": {"lattice_angstrom": [[9.228, 5.328, 0.0], [-9.228, 5.328, 0.0], [0.0, 0.0, 48.507]], "sites_fractional": [["Si", 0.0009, 0.5114, 0.5667], ["Si", 0.1694, 0.8366, 0.5557], ["Si", 0.9999, 0.0018, 0.5666], ["Si", 0.1652, 0.3366, 0.5568], ["Si", 0.3335, 0.6701, 0.5655], ["Si", 0.3349, 0.1693, 0.5663], ["Si", 0.4921, 0.4943, 0.5651], ["Si", 0.6643, 0.834, 0.5678], ["Si", 0.5043, 0.0029, 0.5664], ["Si", 0.6675, 0.3356, 0.5675], ["Si", 0.8298, 0.6654, 0.5663], ["Si", 0.8332, 0.1664, 0.567], ["C", 0.1684, 0.6687, 0.551], ["C", 0.3371, 0.0044, 0.5519], ["C", 0.1665, 0.1684, 0.5523], ["C", 0.3317, 0.5038, 0.5509], ["C", 0.5003, 0.8349, 0.5526], ["C", 0.4997, 0.3323, 0.5522], ["C", 0.6628, 0.666, 0.5533], ["C", 0.8331, 0.9996, 0.5532], ["C", 0.6687, 0.1689, 0.553], ["C", 0.8327, 0.502, 0.5524], ["C", 0.9998, 0.8349, 0.5522], ["C", 0.998, 0.3384, 0.553], ["Si", 0.1668, 0.6662, 0.5121], ["Si", 0.3357, 0.0019, 0.5124], ["Si", 0.1667, 0.1666, 0.5126], ["Si", 0.3343, 0.5015, 0.5121], ["Si", 0.5011, 0.8341, 0.5137], ["Si", 0.5008, 0.3334, 0.5136], ["Si", 0.6659, 0.6663, 0.514], ["Si", 0.8323, 0.9994, 0.514], ["Si", 0.6671, 0.1668, 0.514], ["Si", 0.8322, 0.4998, 0.5138], ["Si", 0.9983, 0.833, 0.5125], ["Si", 0.9981, 0.3339, 0.5129], ["C", 0.1667, 0.5, 0.5002], ["C", 0.3333, 0.8333, 0.5002], ["C", 0.1667, 1.0, 0.5002], ["C", 0.3333, 0.3333, 0.5002], ["C", 0.5, 0.6667, 0.5002], ["C", 0.5, 0.1667, 0.5002], ["C", 0.6667, 0.5, 0.5002], ["C", 0.8333, 0.8333, 0.5002], ["C", 0.6667, 1.0, 0.5002], ["C", 0.8333, 0.3333, 0.5002], ["C", 0.0, 0.6667, 0.5002], ["C", 0.0, 0.1667, 0.5002], ["Si", 0.1667, 0.5, 0.4611], ["Si", 0.3333, 0.8333, 0.4611], ["Si", 0.1667, 1.0, 0.4611], ["Si", 0.3333, 0.3333, 0.4611], ["Si", 0.5, 0.6667, 0.4611], ["Si", 0.5, 0.1667, 0.4611], ["Si", 0.6667, 0.5, 0.4611], ["Si", 0.8333, 0.8333, 0.4611], ["Si", 0.6667, 1.0, 0.4611], ["Si", 0.8333, 0.3333, 0.4611], ["Si", 0.0, 0.6667, 0.4611], ["Si", 0.0, 0.1667, 0.4611], ["C", 0.1667, 0.6667, 0.4481], ["C", 0.3333, 0.0, 0.4481], ["C", 0.1667, 0.1667, 0.4481], ["C", 0.3333, 0.5, 0.4481], ["C", 0.5, 0.8333, 0.4481], ["C", 0.5, 0.3333, 0.4481], ["C", 0.6667, 0.6667, 0.4481], ["C", 0.8333, 0.0, 0.4481], ["C", 0.6667, 0.1667, 0.4481], ["C", 0.8333, 0.5, 0.4481], ["C", 0.0, 0.8333, 0.4481], ["C", 0.0, 0.3333, 0.4481], ["Si", 0.1667, 0.6667, 0.4092], ["Si", 0.3333, 0.0, 0.4092], ["Si", 0.1667, 0.1667, 0.4092], ["Si", 0.3333, 0.5, 0.4092], ["Si", 0.5, 0.8333, 0.4092], ["Si", 0.5, 0.3333, 0.4092], ["Si", 0.6667, 0.6667, 0.4092], ["Si", 0.8333, 0.0, 0.4092], ["Si", 0.6667, 0.1667, 0.4092], ["Si", 0.8333, 0.5, 0.4092], ["Si", 0.0, 0.8333, 0.4092], ["Si", 0.0, 0.3333, 0.4092], ["C", 1.0, 0.5, 0.3964], ["C", 0.1667, 0.8333, 0.3964], ["C", 0.0, 0.0, 0.3964], ["C", 0.1667, 0.3333, 0.3964], ["C", 0.3333, 0.6667, 0.3964], ["C", 0.3333, 0.1667, 0.3964], ["C", 0.5, 0.5, 0.3964], ["C", 0.6667, 0.8333, 0.3964], ["C", 0.5, 1.0, 0.3964], ["C", 0.6667, 0.3333, 0.3964], ["C", 0.8333, 0.6667, 0.3964], ["C", 0.8333, 0.1667, 0.3964], ["Si", 1.0, 0.5, 0.3573], ["Si", 0.1667, 0.8333, 0.3573], ["Si", 0.0, 0.0, 0.3573], ["Si", 0.1667, 0.3333, 0.3573], ["Si", 0.3333, 0.6667, 0.3573], ["Si", 0.3333, 0.1667, 0.3573], ["Si", 0.5, 0.5, 0.3573], ["Si", 0.6667, 0.8333, 0.3573], ["Si", 0.5, 1.0, 0.3573], ["Si", 0.6667, 0.3333, 0.3573], ["Si", 0.8333, 0.6667, 0.3573], ["Si", 0.8333, 0.1667, 0.3573], ["C", 0.1667, 0.6667, 0.3443], ["C", 0.3333, 0.0, 0.3443], ["C", 0.1667, 0.1667, 0.3443], ["C", 0.3333, 0.5, 0.3443], ["C", 0.5, 0.8333, 0.3443], ["C", 0.5, 0.3333, 0.3443], ["C", 0.6667, 0.6667, 0.3443], ["C", 0.8333, 0.0, 0.3443], ["C", 0.6667, 0.1667, 0.3443], ["C", 0.8333, 0.5, 0.3443], ["C", 0.0, 0.8333, 0.3443], ["C", 0.0, 0.3333, 0.3443], ["H", 0.1667, 0.6667, 0.3223], ["H", 0.3333, 0.0, 0.3223], ["H", 0.1667, 0.1667, 0.3223], ["H", 0.3333, 0.5, 0.3223], ["H", 0.5, 0.8333, 0.3223], ["H", 0.5, 0.3333, 0.3223], ["H", 0.6667, 0.6667, 0.3223], ["H", 0.8333, 0.0, 0.3223], ["H", 0.6667, 0.1667, 0.3223], ["H", 0.8333, 0.5, 0.3223], ["H", 0.0, 0.8333, 0.3223], ["H", 0.0, 0.3333, 0.3223], ["Si", 0.9981, 0.5, 0.9981], ["Si", 0.1748, 0.836, 0.9972], ["Si", 0.9971, 0.0027, 0.9976], ["Si", 0.1691, 0.3336, 0.9994], ["Si", 0.339, 0.6647, 0.9989], ["Si", 0.3329, 0.1676, 0.9979], ["Si", 0.5027, 0.5005, 0.9976], ["Si", 0.6652, 0.8325, 0.0105], ["Si", 0.5117, 0.9984, 0.9986], ["Si", 0.6686, 0.3365, 0.9967], ["Si", 0.8423, 0.6721, 0.9979], ["Si", 0.833, 0.1701, 0.0079], ["C", 0.1688, 0.6652, 0.0113], ["C", 0.3415, 0.002, 0.011], ["C", 0.1647, 0.1652, 0.0123], ["C", 0.3366, 0.4993, 0.0126], ["C", 0.4985, 0.8314, 0.0146], ["C", 0.5021, 0.3347, 0.0115], ["C", 0.6712, 0.6679, 0.0125], ["C", 0.8332, 0.0019, 0.0141], ["C", 0.6673, 0.1705, 0.0133], ["C", 0.8341, 0.5017, 0.0117], ["C", 0.006, 0.839, 0.0113], ["C", 0.0019, 0.3355, 0.013], ["Si", 0.1665, 0.6664, 0.0508], ["Si", 0.3345, 0.0004, 0.0506], ["Si", 0.1671, 0.166, 0.0512], ["Si", 0.3338, 0.4992, 0.0514], ["Si", 0.4978, 0.8326, 0.0532], ["Si", 0.5, 0.3334, 0.0508], ["Si", 0.6671, 0.6651, 0.0524], ["Si", 0.8345, 0.0007, 0.0537], ["Si", 0.6656, 0.1681, 0.0525], ["Si", 0.8337, 0.5008, 0.051], ["Si", 0.0024, 0.8347, 0.0508], ["Si", 0.001, 0.335, 0.0525], ["C", 0.1667, 0.5, 0.0648], ["C", 0.3333, 0.8333, 0.0648], ["C", 0.1667, 1.0, 0.0648], ["C", 0.3333, 0.3333, 0.0648], ["C", 0.5, 0.6667, 0.0648], ["C", 0.5, 0.1667, 0.0648], ["C", 0.6667, 0.5, 0.0648], ["C", 0.8333, 0.8333, 0.0648], ["C", 0.6667, 1.0, 0.0648], ["C", 0.8333, 0.3333, 0.0648], ["C", 0.0, 0.6667, 0.0648], ["C", 0.0, 0.1667, 0.0648], ["Si", 0.1667, 0.5, 0.1038], ["Si", 0.3333, 0.8333, 0.1038], ["Si", 0.1667, 1.0, 0.1038], ["Si", 0.3333, 0.3333, 0.1038], ["Si", 0.5, 0.6667, 0.1038], ["Si", 0.5, 0.1667, 0.1038], ["Si", 0.6667, 0.5, 0.1038], ["Si", 0.8333, 0.8333, 0.1038], ["Si", 0.6667, 1.0, 0.1038], ["Si", 0.8333, 0.3333, 0.1038], ["Si", 0.0, 0.6667, 0.1038], ["Si", 0.0, 0.1667, 0.1038], ["C", 0.1667, 0.6667, 0.1168], ["C", 0.3333, 0.0, 0.1168], ["C", 0.1667, 0.1667, 0.1168], ["C", 0.3333, 0.5, 0.1168], ["C", 0.5, 0.8333, 0.1168], ["C", 0.5, 0.3333, 0.1168], ["C", 0.6667, 0.6667, 0.1168], ["C", 0.8333, 0.0, 0.1168], ["C", 0.6667, 0.1667, 0.1168], ["C", 0.8333, 0.5, 0.1168], ["C", 0.0, 0.8333, 0.1168], ["C", 0.0, 0.3333, 0.1168], ["Si", 0.1667, 0.6667, 0.1557], ["Si", 0.3333, 0.0, 0.1557], ["Si", 0.1667, 0.1667, 0.1557], ["Si", 0.3333, 0.5, 0.1557], ["Si", 0.5, 0.8333, 0.1557], ["Si", 0.5, 0.3333, 0.1557], ["Si", 0.6667, 0.6667, 0.1557], ["Si", 0.8333, 0.0, 0.1557], ["Si", 0.6667, 0.1667, 0.1557], ["Si", 0.8333, 0.5, 0.1557], ["Si", 0.0, 0.8333, 0.1557], ["Si", 0.0, 0.3333, 0.1557], ["C", 1.0, 0.5, 0.1686], ["C", 0.1667, 0.8333, 0.1686], ["C", 0.0, 0.0, 0.1686], ["C", 0.1667, 0.3333, 0.1686], ["C", 0.3333, 0.6667, 0.1686], ["C", 0.3333, 0.1667, 0.1686], ["C", 0.5, 0.5, 0.1686], ["C", 0.6667, 0.8333, 0.1686], ["C", 0.5, 1.0, 0.1686], ["C", 0.6667, 0.3333, 0.1686], ["C", 0.8333, 0.6667, 0.1686], ["C", 0.8333, 0.1667, 0.1686], ["Si", 1.0, 0.5, 0.2076], ["Si", 0.1667, 0.8333, 0.2076], ["Si", 0.0, 0.0, 0.2076], ["Si", 0.1667, 0.3333, 0.2076], ["Si", 0.3333, 0.6667, 0.2076], ["Si", 0.3333, 0.1667, 0.2076], ["Si", 0.5, 0.5, 0.2076], ["Si", 0.6667, 0.8333, 0.2076], ["Si", 0.5, 1.0, 0.2076], ["Si", 0.6667, 0.3333, 0.2076], ["Si", 0.8333, 0.6667, 0.2076], ["Si", 0.8333, 0.1667, 0.2076], ["C", 0.1667, 0.6667, 0.2206], ["C", 0.3333, 0.0, 0.2206], ["C", 0.1667, 0.1667, 0.2206], ["C", 0.3333, 0.5, 0.2206], ["C", 0.5, 0.8333, 0.2206], ["C", 0.5, 0.3333, 0.2206], ["C", 0.6667, 0.6667, 0.2206], ["C", 0.8333, 0.0, 0.2206], ["C", 0.6667, 0.1667, 0.2206], ["C", 0.8333, 0.5, 0.2206], ["C", 0.0, 0.8333, 0.2206], ["C", 0.0, 0.3333, 0.2206], ["H", 0.1667, 0.6667, 0.2427], ["H", 0.3333, 0.0, 0.2427], ["H", 0.1667, 0.1667, 0.2427], ["H", 0.3333, 0.5, 0.2427], ["H", 0.5, 0.8333, 0.2427], ["H", 0.5, 0.3333, 0.2427], ["H", 0.6667, 0.6667, 0.2427], ["H", 0.8333, 0.0, 0.2427], ["H", 0.6667, 0.1667, 0.2427], ["H", 0.8333, 0.5, 0.2427], ["H", 0.0, 0.8333, 0.2427], ["H", 0.0, 0.3333, 0.2427], ["Sr", 0.7541, 0.8159, 0.8043], ["Sr", 0.0203, 0.2979, 0.7501], ["O", 0.5974, 0.4613, 0.7886], ["O", 0.9647, 0.7992, 0.769], ["O", 0.6562, 0.8348, 0.6015], ["Sr", 0.8706, 0.9133, 0.7371], ["O", 0.8963, 0.1229, 0.7115], ["O", 0.6884, 0.9703, 0.8343], ["O", 0.0442, 0.2853, 0.6541], ["Sr", 0.064, 0.917, 0.9299], ["Dy", 0.1021, 0.6246, 0.8697], ["Sr", 0.4887, 0.1793, 0.6354], ["O", 0.8596, 0.1232, 0.8952], ["O", 0.2738, 0.5844, 0.8445], ["Sr", 0.1174, 0.2873, 0.8746], ["Sr", 0.8761, 0.3598, 0.6317], ["O", 0.216, 0.7901, 0.7184], ["Dy", 0.0988, 0.1961, 0.6904], ["O", 0.9899, 0.2667, 0.8308], ["O", 0.236, 0.4329, 0.7103], ["O", 0.872, 0.4406, 0.8785], ["O", 0.3223, 0.6653, 0.5985], ["O", 0.8405, 0.6821, 0.9651], ["Sr", 0.2431, 0.2965, 0.6259], ["O", 0.6336, 0.6448, 0.8421], ["Sr", 0.4792, 0.1168, 0.9386], ["O", 0.9901, 0.4855, 0.9645], ["O", 0.6412, 0.2183, 0.8297], ["O", 0.4533, 0.4731, 0.5972], ["O", 0.4586, 0.4118, 0.6595], ["O", 0.3231, 0.1701, 0.9648], ["Sr", 0.4127, 0.8131, 0.7525], ["O", 0.8976, 0.07, 0.7778], ["Sr", 0.6984, 0.1839, 0.7121], ["O", 0.6884, 0.2775, 0.6678], ["Dy", 0.1944, 0.9279, 0.7532], ["O", 0.3129, 0.9019, 0.6502], ["O", 0.9825, 0.6199, 0.8294], ["O", 0.4986, 0.003, 0.5996], ["Sr", 0.4455, 0.4935, 0.7575], ["Sr", 0.6313, 0.6152, 0.6269], ["Dy", 0.1627, 0.8987, 0.6834], ["O", 0.1606, 0.4627, 0.9113], ["O", 0.6169, 0.611, 0.7171], ["Sr", 0.1089, 0.5139, 0.8047], ["O", 0.0929, 0.7132, 0.9092], ["Dy", 0.1035, 0.844, 0.8161], ["O", 0.9559, 0.004, 0.9653], ["Sr", 0.494, 0.2033, 0.7905], ["O", 0.3226, 0.1564, 0.599], ["O", 0.2225, 0.3769, 0.7837], ["O", 0.3651, 0.6773, 0.9661], ["O", 0.4912, 0.6964, 0.7878], ["Sr", 0.7337, 0.4837, 0.8404], ["Dy", 0.7979, 0.1649, 0.8074], ["Sr", 0.8054, 0.8876, 0.8702], ["O", 0.8649, 0.4401, 0.72], ["Sr", 0.3426, 0.1177, 0.8673], ["O", 0.1072, 0.0472, 0.659], ["O", 0.6698, 0.3383, 0.6005], ["Sr", 0.8291, 0.5349, 0.7639], ["Dy", 0.1803, 0.6307, 0.94], ["O", 0.3044, 0.2898, 0.8387], ["O", 0.8387, 0.6801, 0.5992], ["O", 0.244, 0.8644, 0.8507], ["O", 0.556, 0.9928, 0.9671], ["Dy", 0.4448, 0.8239, 0.6287], ["O", 0.2345, 0.0641, 0.7902], ["Dy", 0.7406, 0.2062, 0.8719], ["Dy", 0.1171, 0.168, 0.8086], ["O", 0.014, 0.001, 0.5994], ["O", 0.184, 0.8327, 0.9639], ["Sr", 0.743, 0.5082, 0.6877], ["O", 0.6712, 0.3247, 0.9636], ["Sr", 0.6833, 0.7709, 0.9478], ["O", 0.8499, 0.1739, 0.5999], ["O", 0.519, 0.5189, 0.9648], ["Dy", 0.4225, 0.5164, 0.8247], ["Sr", 0.0726, 0.8034, 0.6211], ["O", 0.1194, 0.0184, 0.7184], ["O", 0.0175, 0.543, 0.599], ["Sr", 0.4311, 0.8362, 0.828], ["Sr", 0.9431, 0.2408, 0.9394], ["O", 0.986, 0.6893, 0.6676], ["O", 0.8816, 0.3567, 0.7797], ["Sr", 0.876, 0.0247, 0.6339], ["O", 0.241, 0.7901, 0.7855], ["O", 0.2094, 0.1496, 0.9031], ["O", 0.532, 0.736, 0.6585], ["Sr", 0.3249, 0.359, 0.9338], ["Sr", 0.8163, 0.5364, 0.9241], ["O", 0.5612, 0.188, 0.8936], ["O", 0.486, 0.0621, 0.7492], ["O", 0.9899, 0.9539, 0.8317], ["O", 0.157, 0.3362, 0.9667], ["Sr", 0.0869, 0.5546, 0.6964], ["Dy", 0.447, 0.558, 0.6876], ["O", 0.7959, 0.7486, 0.9102]]}, "structure_after_r2scan": {"lattice_angstrom": [[9.228, 5.328, 0.0], [-9.228, 5.328, 0.0], [0.0, 0.0, 48.507]], "sites_fractional": [["Si", 0.9991, 0.5088, 0.5668], ["Si", 0.1675, 0.8343, 0.556], ["Si", 0.9985, 0.0032, 0.5662], ["Si", 0.1642, 0.3361, 0.5566], ["Si", 0.3311, 0.6678, 0.5652], ["Si", 0.3336, 0.1654, 0.5663], ["Si", 0.4884, 0.4904, 0.5652], ["Si", 0.6614, 0.8312, 0.5679], ["Si", 0.5025, 0.0006, 0.5666], ["Si", 0.6663, 0.335, 0.568], ["Si", 0.8295, 0.6649, 0.567], ["Si", 0.8312, 0.1663, 0.567], ["C", 0.1662, 0.667, 0.5509], ["C", 0.3353, 0.0015, 0.5518], ["C", 0.1664, 0.1682, 0.5522], ["C", 0.3306, 0.5026, 0.5506], ["C", 0.4988, 0.8333, 0.5526], ["C", 0.4982, 0.3301, 0.5524], ["C", 0.6611, 0.6636, 0.5538], ["C", 0.8305, 0.9985, 0.5533], ["C", 0.6665, 0.1681, 0.5532], ["C", 0.8314, 0.5012, 0.5528], ["C", 0.9988, 0.8349, 0.5526], ["C", 0.9969, 0.3367, 0.5528], ["Si", 0.1665, 0.6661, 0.5121], ["Si", 0.3355, 0.0012, 0.5125], ["Si", 0.1669, 0.1668, 0.5126], ["Si", 0.3341, 0.5014, 0.512], ["Si", 0.5007, 0.8338, 0.5138], ["Si", 0.5007, 0.3329, 0.5138], ["Si", 0.6654, 0.6654, 0.5143], ["Si", 0.8317, 0.9992, 0.5142], ["Si", 0.6667, 0.1665, 0.5142], ["Si", 0.8319, 0.4997, 0.5141], ["Si", 0.9983, 0.8328, 0.5127], ["Si", 0.998, 0.3337, 0.5129], ["C", 0.1667, 0.5, 0.5002], ["C", 0.3333, 0.8333, 0.5002], ["C", 0.1667, 1.0, 0.5002], ["C", 0.3333, 0.3333, 0.5002], ["C", 0.5, 0.6667, 0.5002], ["C", 0.5, 0.1667, 0.5002], ["C", 0.6667, 0.5, 0.5002], ["C", 0.8333, 0.8333, 0.5002], ["C", 0.6667, 1.0, 0.5002], ["C", 0.8333, 0.3333, 0.5002], ["C", 0.0, 0.6667, 0.5002], ["C", 0.0, 0.1667, 0.5002], ["Si", 0.1667, 0.5, 0.4611], ["Si", 0.3333, 0.8333, 0.4611], ["Si", 0.1667, 1.0, 0.4611], ["Si", 0.3333, 0.3333, 0.4611], ["Si", 0.5, 0.6667, 0.4611], ["Si", 0.5, 0.1667, 0.4611], ["Si", 0.6667, 0.5, 0.4611], ["Si", 0.8333, 0.8333, 0.4611], ["Si", 0.6667, 1.0, 0.4611], ["Si", 0.8333, 0.3333, 0.4611], ["Si", 0.0, 0.6667, 0.4611], ["Si", 0.0, 0.1667, 0.4611], ["C", 0.1667, 0.6667, 0.4481], ["C", 0.3333, 0.0, 0.4481], ["C", 0.1667, 0.1667, 0.4481], ["C", 0.3333, 0.5, 0.4481], ["C", 0.5, 0.8333, 0.4481], ["C", 0.5, 0.3333, 0.4481], ["C", 0.6667, 0.6667, 0.4481], ["C", 0.8333, 0.0, 0.4481], ["C", 0.6667, 0.1667, 0.4481], ["C", 0.8333, 0.5, 0.4481], ["C", 0.0, 0.8333, 0.4481], ["C", 0.0, 0.3333, 0.4481], ["Si", 0.1667, 0.6667, 0.4092], ["Si", 0.3333, 0.0, 0.4092], ["Si", 0.1667, 0.1667, 0.4092], ["Si", 0.3333, 0.5, 0.4092], ["Si", 0.5, 0.8333, 0.4092], ["Si", 0.5, 0.3333, 0.4092], ["Si", 0.6667, 0.6667, 0.4092], ["Si", 0.8333, 0.0, 0.4092], ["Si", 0.6667, 0.1667, 0.4092], ["Si", 0.8333, 0.5, 0.4092], ["Si", 0.0, 0.8333, 0.4092], ["Si", 0.0, 0.3333, 0.4092], ["C", 1.0, 0.5, 0.3964], ["C", 0.1667, 0.8333, 0.3964], ["C", 0.0, 0.0, 0.3964], ["C", 0.1667, 0.3333, 0.3964], ["C", 0.3333, 0.6667, 0.3964], ["C", 0.3333, 0.1667, 0.3964], ["C", 0.5, 0.5, 0.3964], ["C", 0.6667, 0.8333, 0.3964], ["C", 0.5, 1.0, 0.3964], ["C", 0.6667, 0.3333, 0.3964], ["C", 0.8333, 0.6667, 0.3964], ["C", 0.8333, 0.1667, 0.3964], ["Si", 1.0, 0.5, 0.3573], ["Si", 0.1667, 0.8333, 0.3573], ["Si", 0.0, 0.0, 0.3573], ["Si", 0.1667, 0.3333, 0.3573], ["Si", 0.3333, 0.6667, 0.3573], ["Si", 0.3333, 0.1667, 0.3573], ["Si", 0.5, 0.5, 0.3573], ["Si", 0.6667, 0.8333, 0.3573], ["Si", 0.5, 1.0, 0.3573], ["Si", 0.6667, 0.3333, 0.3573], ["Si", 0.8333, 0.6667, 0.3573], ["Si", 0.8333, 0.1667, 0.3573], ["C", 0.1667, 0.6667, 0.3443], ["C", 0.3333, 0.0, 0.3443], ["C", 0.1667, 0.1667, 0.3443], ["C", 0.3333, 0.5, 0.3443], ["C", 0.5, 0.8333, 0.3443], ["C", 0.5, 0.3333, 0.3443], ["C", 0.6667, 0.6667, 0.3443], ["C", 0.8333, 0.0, 0.3443], ["C", 0.6667, 0.1667, 0.3443], ["C", 0.8333, 0.5, 0.3443], ["C", 0.0, 0.8333, 0.3443], ["C", 0.0, 0.3333, 0.3443], ["H", 0.1667, 0.6667, 0.3223], ["H", 0.3333, 0.0, 0.3223], ["H", 0.1667, 0.1667, 0.3223], ["H", 0.3333, 0.5, 0.3223], ["H", 0.5, 0.8333, 0.3223], ["H", 0.5, 0.3333, 0.3223], ["H", 0.6667, 0.6667, 0.3223], ["H", 0.8333, 0.0, 0.3223], ["H", 0.6667, 0.1667, 0.3223], ["H", 0.8333, 0.5, 0.3223], ["H", 0.0, 0.8333, 0.3223], ["H", 0.0, 0.3333, 0.3223], ["Si", 0.9963, 0.4988, 0.9985], ["Si", 0.1728, 0.8336, 0.9973], ["Si", 0.9968, 0.0003, 0.9978], ["Si", 0.1659, 0.3312, 0.9989], ["Si", 0.338, 0.6634, 0.999], ["Si", 0.3322, 0.1658, 0.9982], ["Si", 0.5003, 0.4978, 0.9978], ["Si", 0.6638, 0.8318, 0.0096], ["Si", 0.5096, 0.9972, 0.9989], ["Si", 0.6665, 0.3337, 0.9968], ["Si", 0.8403, 0.6704, 0.9985], ["Si", 0.8313, 0.1678, 0.0083], ["C", 0.1678, 0.6639, 0.0115], ["C", 0.3394, 0.0, 0.0112], ["C", 0.164, 0.1644, 0.0121], ["C", 0.3341, 0.4969, 0.0124], ["C", 0.4976, 0.8301, 0.0147], ["C", 0.501, 0.3329, 0.0117], ["C", 0.669, 0.6666, 0.0125], ["C", 0.8325, 0.0002, 0.0142], ["C", 0.6662, 0.1688, 0.0134], ["C", 0.8323, 0.4999, 0.0119], ["C", 0.0051, 0.837, 0.0116], ["C", 0.9999, 0.3338, 0.0129], ["Si", 0.1663, 0.666, 0.0507], ["Si", 0.3342, 1.0, 0.0506], ["Si", 0.167, 0.1658, 0.051], ["Si", 0.3333, 0.4984, 0.0511], ["Si", 0.4977, 0.8321, 0.0531], ["Si", 0.4999, 0.3332, 0.0507], ["Si", 0.6665, 0.6652, 0.0523], ["Si", 0.8343, 0.0002, 0.0538], ["Si", 0.6655, 0.168, 0.0525], ["Si", 0.8333, 0.5004, 0.0509], ["Si", 0.0026, 0.8345, 0.0507], ["Si", 0.0006, 0.3345, 0.0525], ["C", 0.1667, 0.5, 0.0648], ["C", 0.3333, 0.8333, 0.0648], ["C", 0.1667, 1.0, 0.0648], ["C", 0.3333, 0.3333, 0.0648], ["C", 0.5, 0.6667, 0.0648], ["C", 0.5, 0.1667, 0.0648], ["C", 0.6667, 0.5, 0.0648], ["C", 0.8333, 0.8333, 0.0648], ["C", 0.6667, 1.0, 0.0648], ["C", 0.8333, 0.3333, 0.0648], ["C", 0.0, 0.6667, 0.0648], ["C", 0.0, 0.1667, 0.0648], ["Si", 0.1667, 0.5, 0.1038], ["Si", 0.3333, 0.8333, 0.1038], ["Si", 0.1667, 1.0, 0.1038], ["Si", 0.3333, 0.3333, 0.1038], ["Si", 0.5, 0.6667, 0.1038], ["Si", 0.5, 0.1667, 0.1038], ["Si", 0.6667, 0.5, 0.1038], ["Si", 0.8333, 0.8333, 0.1038], ["Si", 0.6667, 1.0, 0.1038], ["Si", 0.8333, 0.3333, 0.1038], ["Si", 0.0, 0.6667, 0.1038], ["Si", 0.0, 0.1667, 0.1038], ["C", 0.1667, 0.6667, 0.1168], ["C", 0.3333, 0.0, 0.1168], ["C", 0.1667, 0.1667, 0.1168], ["C", 0.3333, 0.5, 0.1168], ["C", 0.5, 0.8333, 0.1168], ["C", 0.5, 0.3333, 0.1168], ["C", 0.6667, 0.6667, 0.1168], ["C", 0.8333, 0.0, 0.1168], ["C", 0.6667, 0.1667, 0.1168], ["C", 0.8333, 0.5, 0.1168], ["C", 0.0, 0.8333, 0.1168], ["C", 0.0, 0.3333, 0.1168], ["Si", 0.1667, 0.6667, 0.1557], ["Si", 0.3333, 0.0, 0.1557], ["Si", 0.1667, 0.1667, 0.1557], ["Si", 0.3333, 0.5, 0.1557], ["Si", 0.5, 0.8333, 0.1557], ["Si", 0.5, 0.3333, 0.1557], ["Si", 0.6667, 0.6667, 0.1557], ["Si", 0.8333, 0.0, 0.1557], ["Si", 0.6667, 0.1667, 0.1557], ["Si", 0.8333, 0.5, 0.1557], ["Si", 0.0, 0.8333, 0.1557], ["Si", 0.0, 0.3333, 0.1557], ["C", 1.0, 0.5, 0.1686], ["C", 0.1667, 0.8333, 0.1686], ["C", 0.0, 0.0, 0.1686], ["C", 0.1667, 0.3333, 0.1686], ["C", 0.3333, 0.6667, 0.1686], ["C", 0.3333, 0.1667, 0.1686], ["C", 0.5, 0.5, 0.1686], ["C", 0.6667, 0.8333, 0.1686], ["C", 0.5, 1.0, 0.1686], ["C", 0.6667, 0.3333, 0.1686], ["C", 0.8333, 0.6667, 0.1686], ["C", 0.8333, 0.1667, 0.1686], ["Si", 1.0, 0.5, 0.2076], ["Si", 0.1667, 0.8333, 0.2076], ["Si", 0.0, 0.0, 0.2076], ["Si", 0.1667, 0.3333, 0.2076], ["Si", 0.3333, 0.6667, 0.2076], ["Si", 0.3333, 0.1667, 0.2076], ["Si", 0.5, 0.5, 0.2076], ["Si", 0.6667, 0.8333, 0.2076], ["Si", 0.5, 1.0, 0.2076], ["Si", 0.6667, 0.3333, 0.2076], ["Si", 0.8333, 0.6667, 0.2076], ["Si", 0.8333, 0.1667, 0.2076], ["C", 0.1667, 0.6667, 0.2206], ["C", 0.3333, 0.0, 0.2206], ["C", 0.1667, 0.1667, 0.2206], ["C", 0.3333, 0.5, 0.2206], ["C", 0.5, 0.8333, 0.2206], ["C", 0.5, 0.3333, 0.2206], ["C", 0.6667, 0.6667, 0.2206], ["C", 0.8333, 0.0, 0.2206], ["C", 0.6667, 0.1667, 0.2206], ["C", 0.8333, 0.5, 0.2206], ["C", 0.0, 0.8333, 0.2206], ["C", 0.0, 0.3333, 0.2206], ["H", 0.1667, 0.6667, 0.2427], ["H", 0.3333, 0.0, 0.2427], ["H", 0.1667, 0.1667, 0.2427], ["H", 0.3333, 0.5, 0.2427], ["H", 0.5, 0.8333, 0.2427], ["H", 0.5, 0.3333, 0.2427], ["H", 0.6667, 0.6667, 0.2427], ["H", 0.8333, 0.0, 0.2427], ["H", 0.6667, 0.1667, 0.2427], ["H", 0.8333, 0.5, 0.2427], ["H", 0.0, 0.8333, 0.2427], ["H", 0.0, 0.3333, 0.2427], ["Sr", 0.7333, 0.7634, 0.8026], ["Sr", 0.0272, 0.2294, 0.7511], ["O", 0.5625, 0.4247, 0.7917], ["O", 0.8796, 0.729, 0.7647], ["O", 0.6509, 0.829, 0.6016], ["Sr", 0.8084, 0.8575, 0.7319], ["O", 0.8733, 0.0909, 0.7101], ["O", 0.676, 0.9536, 0.8383], ["O", 0.0342, 0.2599, 0.6535], ["Sr", 0.0542, 0.9039, 0.9301], ["Dy", 0.0788, 0.5645, 0.8736], ["Sr", 0.4907, 0.1733, 0.6358], ["O", 0.873, 0.0999, 0.8941], ["O", 0.2449, 0.5046, 0.8474], ["Sr", 0.1206, 0.2574, 0.8727], ["Sr", 0.8798, 0.3627, 0.6329], ["O", 0.205, 0.7748, 0.7209], ["Dy", 0.0739, 0.1599, 0.6892], ["O", 0.9634, 0.2078, 0.8301], ["O", 0.214, 0.3886, 0.7109], ["O", 0.8485, 0.3942, 0.8838], ["O", 0.3174, 0.6583, 0.5981], ["O", 0.8385, 0.6805, 0.9657], ["Sr", 0.2333, 0.2782, 0.6249], ["O", 0.5987, 0.6122, 0.8433], ["Sr", 0.4728, 0.1051, 0.9372], ["O", 0.9879, 0.4859, 0.9648], ["O", 0.6528, 0.2145, 0.8281], ["O", 0.4436, 0.4636, 0.5971], ["O", 0.4502, 0.3908, 0.6593], ["O", 0.3237, 0.1665, 0.9652], ["Sr", 0.3863, 0.7998, 0.7598], ["O", 0.8787, 0.0129, 0.7791], ["Sr", 0.6951, 0.168, 0.7163], ["O", 0.6863, 0.2639, 0.6691], ["Dy", 0.1035, 0.8486, 0.7541], ["O", 0.3053, 0.8932, 0.6505], ["O", 0.9606, 0.5648, 0.8327], ["O", 0.4956, 0.997, 0.5999], ["Sr", 0.4312, 0.4716, 0.7567], ["Sr", 0.6237, 0.6032, 0.6266], ["Dy", 0.1485, 0.8688, 0.6847], ["O", 0.1455, 0.454, 0.9099], ["O", 0.5867, 0.5993, 0.7154], ["Sr", 0.0926, 0.4603, 0.8063], ["O", 0.0782, 0.692, 0.9092], ["Dy", 0.0942, 0.787, 0.8195], ["O", 0.9534, 0.9978, 0.9657], ["Sr", 0.4564, 0.1633, 0.7954], ["O", 0.318, 0.1429, 0.599], ["O", 0.2196, 0.3242, 0.786], ["O", 0.3644, 0.6765, 0.9662], ["O", 0.4571, 0.6554, 0.7901], ["Sr", 0.7171, 0.4519, 0.8464], ["Dy", 0.7667, 0.1196, 0.8023], ["Sr", 0.7981, 0.8576, 0.8693], ["O", 0.8293, 0.4243, 0.7235], ["Sr", 0.3282, 0.0576, 0.8685], ["O", 0.0804, 0.0066, 0.6583], ["O", 0.6676, 0.34, 0.6011], ["Sr", 0.8064, 0.4742, 0.7705], ["Dy", 0.1772, 0.6261, 0.9405], ["O", 0.2903, 0.2226, 0.8372], ["O", 0.8408, 0.6845, 0.5999], ["O", 0.2408, 0.8056, 0.8512], ["O", 0.5534, 0.992, 0.9675], ["Dy", 0.4342, 0.8135, 0.6285], ["O", 0.1951, 0.9923, 0.7894], ["Dy", 0.7338, 0.1544, 0.8682], ["Dy", 0.0839, 0.1037, 0.8097], ["O", 0.0144, 0.0106, 0.5991], ["O", 0.1806, 0.8266, 0.964], ["Sr", 0.7242, 0.4883, 0.6887], ["O", 0.6679, 0.3186, 0.9637], ["Sr", 0.6796, 0.765, 0.9474], ["O", 0.8458, 0.176, 0.5999], ["O", 0.5148, 0.5133, 0.9648], ["Dy", 0.3997, 0.4498, 0.822], ["Sr", 0.0777, 0.8328, 0.6215], ["O", 0.0748, 0.9721, 0.7184], ["O", 0.0155, 0.5362, 0.599], ["Sr", 0.4359, 0.7587, 0.8391], ["Sr", 0.9364, 0.2455, 0.9349], ["O", 0.9785, 0.6587, 0.6715], ["O", 0.8965, 0.3102, 0.7761], ["Sr", 0.8586, 0.016, 0.6323], ["O", 0.1554, 0.706, 0.7821], ["O", 0.2276, 0.1329, 0.9044], ["O", 0.5083, 0.7091, 0.6573], ["Sr", 0.319, 0.346, 0.9348], ["Sr", 0.8134, 0.526, 0.9271], ["O", 0.5416, 0.0952, 0.8912], ["O", 0.5523, 0.0545, 0.7625], ["O", 0.9684, 0.891, 0.8325], ["O", 0.1476, 0.3325, 0.9661], ["Sr", 0.0606, 0.5258, 0.704], ["Dy", 0.4181, 0.5295, 0.6859], ["O", 0.7873, 0.7296, 0.9106]]}, "definitions": "The barrier for holes is the channel's valence edge less the insulator's, and that for electrons is the insulator's conduction edge less the channel's. By our own rule, the glass's valence edge passes over one filled level for every 20 anions, which in oxides usually puts it 0.2 to 0.7 eV under the highest, and with nitrogen can put it further. Its conduction edge passes over up to as many empty levels that are spread over fewer than ten atoms.", "run_times": ["r²SCAN and HSE06 on the channel's crystal in our DFT code (8 atoms): 8 s on 16 vCPUs (Intel Xeon).", "melt, quench and vibrations of the glass with PET-MAD, 6 runs (99 atoms): 1,023 to 1,718 s each on 4 vCPUs (AMD EPYC, Intel Xeon).", "r²SCAN relaxation of the glass in our DFT code, 6 runs (99 atoms): 193 to 732 s each on 16 vCPUs (Intel Xeon).", "levels of the glass in our DFT code, once with HSE06 and twice with dielectric-dependent PBE0, 6 runs (99 atoms): 386 to 774 s each on 16 vCPUs (Intel Xeon).", "melt and quench of the insulator on the channel with PET-MAD, 10 runs (266 atoms): 565 to 1,696 s each on 16 vCPUs (AMD EPYC, Intel Xeon).", "r²SCAN relaxation of the stack in our DFT code, 10 runs (362 atoms): 234 to 939 s each on 16 vCPUs (AMD EPYC, Intel Xeon)."]}